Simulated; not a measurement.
{"formula": "TiGe2O6", "space_group": "C2/c", "property": "Bader charges", "method": {"name": "r²SCAN, with Bader's analysis of the density", "program": "our DFT code", "known_error": "In our tests on over 100 crystals, our DFT code's and VASP's mean charges of an element differed by 0.01 e in the median, and by about 0.3 e at most, in perchlorates, where our DFT code's match a calculation with all the electrons."}, "notes": ["Sites are numbered by element in the order of the structure's list, and are given only where an element's atoms differ by 0.05 e or more.", "A Bader charge is not an oxidation state: in a salt it's usually smaller, and in an alloy it also counts how the atoms share the space.", "Our own script averages the atoms' charges, and gives any maximum of the density on a bond between two like atoms of a non-metal or metalloid to those atoms.", "The remaining notes are on the crystal's structure and ground state.", "In a wide-gap oxide of Ti, V, Nb, Ta, Mo or W, the gap in r²SCAN is typically 0 to 15% below the measured edge of absorption, by our tests."], "caution": "The crystal's structure or ground state is in some doubt; see the notes after the results.", "values": {"mean_charges_e": {"Ti": 2.39, "Ge": 2.55, "O": -1.25}, "charges_of_unlike_sites_e": {"O1": -1.26, "O2": -1.27, "O3": -1.21}, "mean_basin_volumes_Å3": {"Ti": 7.1, "Ge": 7.5, "O": 15.5}}, "structure": {"cell": {"a": 9.969, "b": 8.89, "c": 5.554, "beta": 109.84}, "sites": [["Ti", "4e", 0, 0.1019, 0.25], ["Ge", "8f", 0.2049, 0.4139, 0.2572], ["O", "8f", 0.1075, 0.0681, 0.6251], ["O", "8f", 0.1346, 0.5232, 0.4444], ["O", "8f", 0.1418, 0.23, 0.2448]], "relaxed_in": "r²SCAN", "starting_structure": "a calculated one from the Materials Project"}, "ground_state": {"method": "r²SCAN", "program": "our DFT code", "energy_above_hull_meV_per_atom": 51, "magnetic_order": "none"}, "notes_on_the_results": {"notes": ["The remaining notes are on the crystal's structure and ground state.", "The crystal's relaxation moved far from the starting structure."]}, "run_times": {"this_property": ["Our DFT code, r²SCAN single point with Bader charges (18 atoms, 168 k-points): 10 s on 16 vCPUs (AMD EPYC)."]}}